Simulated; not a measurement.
{"formula": "TaMnCoAl", "space_group": "F-43m", "property": "Seebeck coefficient against doping and temperature", "of": {"carriers": "holes"}, "method": {"name": "Boltzmann equation at a constant relaxation time, on r²SCAN's bands with spin–orbit coupling", "program": "The DFT code and BoltzTraP2 26.3.1", "known_error": "In our tests on 18 doped crystals with gaps under 1 eV in r²SCAN, it missed 76 measured coefficients by 24 μV/K in the median, and nine in ten by under 100."}, "notes": ["BoltzTraP2 interpolated the bands from 116 k-points that symmetry leaves distinct, and misses further points near the edges by about 2 meV.", "In an intermetallic compound of a transition metal, HSE06 can make the gap far too wide.", "The undoped values hang on the gap, and the coefficient above all on the assumption that electrons and holes have the same relaxation time. At 300 K they hold only for a perfect crystal, since a real one's defects can outnumber so few carriers.", "Each mass is that of one parabolic band with as many holes and the same conductivity or Seebeck coefficient. Those are of the holes alone, and count the undoped crystal's own among them.", "While one sign of carrier conducts, the coefficient depends on how the relaxation time changes with energy, and not on its length. The second set of values has scattering in proportion to the density of states, which in doped crystals missed measurements by more, nearly always falling short, and sometimes had the wrong sign.", "Doping only moves the Fermi level in the static crystal's bands, which is crude at 10²¹ per cm³. Phonon drag and polarons are left out, and whether the crystal can be so doped or so heated isn't calculated.", "The remaining notes are on the crystal's structure and ground state.", "r²SCAN puts the magnetic metals Cr, Fe and Co too low in energy beside many of their compounds, so one that has been made can seem unstable, most of all where that element is among its competing phases.", "In an intermetallic compound, boride, carbide or silicide of a transition metal, the gap in r²SCAN can be too wide as well as too narrow."], "caution": "Some of these results are doubtful; see the notes after them.", "structure": {"cell": {"a": 5.898}, "sites": [["Ta", "4a", 0, 0, 0], ["Mn", "4c", 0.25, 0.25, 0.25], ["Co", "4d", 0.75, 0.75, 0.75], ["Al", "4b", 0.5, 0.5, 0.5]], "relaxed_in": "r²SCAN", "starting_structure": "a calculated one from the Open Quantum Materials Database"}, "values": {"net_doping_per_cm3": [1e+18, 1e+19, 1e+20, 1e+21], "seebeck_coefficient_microvolt_per_K": {"300 K": [563, 371, 204, 79], "600 K": [141, 360, 311, 151], "900 K": [30, 60, 246, 214]}, "seebeck_coefficient_with_scattering_by_density_of_states_microvolt_per_K": {"300 K": [423, 234, 97, 26], "600 K": [313, 332, 196, 60], "900 K": [188, 197, 222, 104]}, "conductivity_over_relaxation_time_1e18_per_ohm_m_s": {"300 K": [0.032, 0.32, 3.1, 26], "600 K": [0.24, 0.37, 2.6, 22], "900 K": [2.0, 2.0, 2.8, 17]}, "undoped_seebeck_coefficient_microvolt_per_K": {"300 K": 212, "600 K": 99, "900 K": 27}, "undoped_seebeck_coefficient_with_scattering_by_density_of_states_microvolt_per_K": {"300 K": 564, "600 K": 303, "900 K": 187}, "undoped_conductivity_over_relaxation_time_1e18_per_ohm_m_s": {"300 K": 0.00093, "600 K": 0.23, "900 K": 2.0}, "undoped_carriers_of_each_sign_per_cm3": {"300 K": 1.9e+16, "600 K": 5.5e+18, "900 K": 5.7e+19}, "fermi_level_below_the_valence_band_top_eV": {"300 K": [-0.08, -0.02, 0.05, 0.17], "600 K": [-0.17, -0.13, -0.01, 0.14], "900 K": [-0.16, -0.15, -0.1, 0.08]}, "conductivity_mass_in_electron_masses": {"300 K": [0.89, 0.89, 0.92, 1.1], "600 K": [1.1, 1.1, 1.1, 1.3], "900 K": [1.4, 1.4, 1.4, 1.6]}, "seebeck_mass_in_electron_masses": {"300 K": [1.7, 1.8, 2.1, 2.7], "600 K": [2.5, 2.5, 2.6, 3.1], "900 K": [3.3, 3.3, 3.3, 3.7]}, "highest_power_factor_over_relaxation_time_1e10_W_per_m_K2_s": {"300 K": 17, "600 K": 51, "900 K": 80}, "doping_at_that_power_factor_per_cm3": {"300 K": 5e+20, "600 K": 1e+21, "900 K": 1e+21}, "seebeck_coefficient_at_that_power_factor_microvolt_per_K": {"300 K": 109, "600 K": 151, "900 K": 214}, "gap_of_these_bands_eV": 0.42}, "ground_state": {"method": "r²SCAN", "program": "dft", "energy_above_hull_meV_per_atom": 59, "magnetic_order": "none"}, "notes_on_the_results": {"notes": ["The undoped crystal's own electrons and holes change the coefficient by 10 μV/K or more up to 10¹⁹ per cm³ at 600 K and up to 10²⁰ at 900 K, and the second set's often at heavier doping and lower temperature too. Those values hang on the gap, and on giving electrons and holes the same relaxation time. HSE06 gives these bands a gap of 1.33 eV.", "The bands have a gap of 0.42 eV, against a gap of 0.45 eV without spin–orbit coupling.", "Within 0.3 eV of their top, the valence bands have maxima at Γ (one valley), at Γ (one valley, shared by 2 bands, 0.04 eV lower) and at X (3 valleys, 0.07 eV lower). Valleys with a barrier of under 15 meV between them count as one.", "The highest power factor is sought among the dopings of 10¹⁷ to 10²¹ per cm³ that give the coefficient the carriers' own sign, and leave the Fermi level within 0.5 eV of the gap. At 600 and 900 K it is still rising at one of those limits."]}, "run_times": {"this_property": ["r²SCAN+SOC single point with band energies, 3 runs (4 atoms, 7×7×7 k-mesh): from 10 s (bands at 35 k-points) to 19 s (bands at 95 k-points) on 4 vCPUs (Intel Xeon), summing to 39 s.", "BoltzTraP2, band interpolation and Boltzmann transport (4 atoms, 12 bands, 116 irreducible k-points): 20 s on 4 vCPUs (AMD EPYC).", "BoltzTraP2, band interpolation and search for valleys (4 atoms, 12 bands, 116 irreducible k-points): 8 s on 4 vCPUs (AMD EPYC).", "Together these used 4.5 vCPU-minutes."]}}